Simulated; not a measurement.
{"formula": "SrTiGeO5", "space_group": "P2_1/c", "property": "Seebeck coefficient against doping and temperature", "of": {"carriers": "electrons"}, "method": {"name": "Boltzmann equation at a constant relaxation time, on HSE06's bands with spin–orbit coupling, as our own script fitted them to its levels and r²SCAN's", "program": "The DFT code and BoltzTraP2 26.3.1", "known_error": "In our only tests with gaps over 1 eV in r²SCAN, on three oxides and TiCoSb, whose gaps reach 2.2 eV, it fell short of all 14 measured coefficients, typically by a third. Our checks add no k-points between the lines that a note describes, so a value can occasionally be off by several times what they show, above all where many bands cross near an edge, as in a supercell."}, "notes": ["Each mass is that of one parabolic band with as many electrons and the same conductivity or Seebeck coefficient.", "The values without an axis are for grains of all orientations side by side. In so low a symmetry the axes are the conductivity's principal ones, which are found anew at each doping and temperature.", "While one sign of carrier conducts, the coefficient depends on how the relaxation time changes with energy, and not on its length. The second set of values has scattering in proportion to the density of states, which in doped crystals missed measurements by more, nearly always falling short, and sometimes had the wrong sign.", "Doping only moves the Fermi level in the static crystal's bands, which is crude at 10²¹ per cm³. Phonon drag and polarons are left out, and whether the crystal can be so doped or so heated isn't calculated.", "The remaining notes are on the crystal's structure and ground state.", "In a wide-gap oxide of Ti, V, Nb, Ta, Mo or W, the gap in r²SCAN is typically 0 to 15% below the measured edge of absorption, by our tests."], "caution": "Some of these results are doubtful; see the notes after them.", "structure": {"cell": {"a": 6.801, "b": 9.08, "c": 7.228, "beta": 113.48}, "sites": [["Sr", "4e", 0.2529, 0.0792, 0.2453], ["Ti", "4e", 0.2491, 0.7476, 0.988], ["Ge", "4e", 0.2489, 0.0635, 0.7482], ["O", "4e", 0.0546, 0.1842, 0.5843], ["O", "4e", 0.1499, 0.5457, 0.393], ["O", "4e", 0.2516, 0.6911, 0.7504], ["O", "4e", 0.3461, 0.5439, 0.1008], ["O", "4e", 0.4438, 0.1819, 0.9162]], "relaxed_in": "r²SCAN", "starting_structure": "a calculated one from the Materials Project"}, "values": {"net_doping_per_cm3": [1e+18, 1e+19, 1e+20, 1e+21], "seebeck_coefficient_microvolt_per_K": {"300 K": [-541, -346, -171, -75], "600 K": [-671, -474, -284, -130], "900 K": [-746, -548, -353, -178]}, "seebeck_coefficient_with_scattering_by_density_of_states_microvolt_per_K": {"300 K": [-471, -275, -96, -23], "600 K": [-574, -376, -186, -50], "900 K": [-645, -447, -252, -87]}, "seebeck_coefficient_by_axis_microvolt_per_K": {"best conducting": {"300 K": [-553, -357, -184, -84], "600 K": [-688, -490, -300, -140], "900 K": [-759, -561, -365, -186]}, "second": {"300 K": [-526, -330, -154, null], "600 K": [-644, -446, -256, -104], "900 K": [-718, -520, -326, -156]}, "third": {"300 K": [-518, -322, -140, -13], "600 K": [-614, -416, -223, -71], "900 K": [-690, -492, -298, -140]}}, "conductivity_over_relaxation_time_1e18_per_ohm_m_s": {"300 K": [0.021, 0.21, 2.0, 14], "600 K": [0.016, 0.16, 1.6, 13], "900 K": [0.013, 0.13, 1.3, 11]}, "conductivity_over_relaxation_time_by_axis_1e18_per_ohm_m_s": {"best conducting": {"300 K": [0.04, 0.4, 3.8, 33], "600 K": [0.034, 0.34, 3.4, 30], "900 K": [0.029, 0.29, 2.8, 26]}, "second": {"300 K": [0.014, 0.14, 1.2, null], "600 K": [0.0093, 0.092, 0.86, 5.7], "900 K": [0.0063, 0.063, 0.61, 4.7]}, "third": {"300 K": [0.01, 0.1, 0.86, 2.9], "600 K": [0.0056, 0.055, 0.5, 2.4], "900 K": [0.0033, 0.033, 0.31, 2.0]}}, "fermi_level_above_the_conduction_band_bottom_eV": {"300 K": [-0.1, -0.03, 0.04, 0.17], "600 K": [-0.26, -0.14, -0.02, 0.14], "900 K": [-0.47, -0.29, -0.11, 0.1]}, "conductivity_mass_in_electron_masses": {"300 K": [1.3, 1.3, 1.4, 2.0], "600 K": [1.7, 1.7, 1.8, 2.2], "900 K": [2.2, 2.2, 2.2, 2.6]}, "seebeck_mass_in_electron_masses": {"300 K": [1.5, 1.5, 1.6, 2.6], "600 K": [2.0, 2.0, 2.1, 2.5], "900 K": [2.4, 2.4, 2.4, 2.6]}, "highest_power_factor_over_relaxation_time_1e10_W_per_m_K2_s": {"300 K": 8.4, "600 K": 21, "900 K": 34}, "doping_at_that_power_factor_per_cm3": {"300 K": 7e+20, "600 K": 9e+20, "900 K": 1e+21}, "seebeck_coefficient_at_that_power_factor_microvolt_per_K": {"300 K": -87, "600 K": -139, "900 K": -178}, "with_a_coefficient_of_at_least_100_microvolt_per_K": {"highest_power_factor_over_relaxation_time_1e10_W_per_m_K2_s": {"300 K": 8.0}, "doping_at_that_power_factor_per_cm3": {"300 K": 5e+20}, "seebeck_coefficient_at_that_power_factor_microvolt_per_K": {"300 K": -101}}, "gap_of_these_bands_eV": 4.58}, "ground_state": {"method": "r²SCAN", "program": "dft", "energy_above_hull_meV_per_atom": 0, "magnetic_order": "none"}, "notes_on_the_results": {"notes": ["The bands are r²SCAN's, corrected by a fit to HSE06's own levels at 49 k-points. Near the edges the fit misses a point that is left out of it by about 9 meV, on average.", "The bands have a gap of 4.58 eV, against a gap of 3.38 eV in r²SCAN with spin–orbit coupling.", "Within 0.3 eV of their bottom, the conduction bands have minima at Γ (one valley) and at the zone-boundary point k = (0.5, 0.5, 0) (one valley, 0.16 eV higher). Here k is in the reciprocal axes of the conventional cell. Valleys with a barrier of under 15 meV between them count as one. Where two bands cross, the interpolation can make the crossing look like a valley.", "The sums count the calculated bands' states within 1.2 eV of the band edges, with BoltzTraP2's limit on the Fermi function's argument (fd._FD_XMAX) set to 60. For the second set, our script finds the mean squared velocity at each energy in bins of 0.005 meV, on up to eight randomly shifted k-meshes.", "BoltzTraP2 interpolated the bands from 702 k-points that symmetry leaves distinct, and misses further points near the edges by about 3 meV. The crystal's lattice planes lie up to 9.1 Å apart, so each k-point near a band edge was put on a line of 16 across the zone, at right angles to those planes. As a check, the sums were repeated with lines of half as many, and with a Fourier series that is smoother from one line to the next, each time with other random shifts. That changes the given tables of Seebeck coefficients and conductivities by 5% or less, with a coefficient's size taken as at least 86 μV/K and at most 500. Any that it changes by over 5%, or doesn't give, is null, as is an axis's coefficient wherever its conductivity is. So is any mass or power factor that rests on one, or itself changes by over 10%, or whose best doping isn't settled.", "The highest power factor is sought among the dopings of 10¹⁷ to 10²¹ per cm³ that give the coefficient the carriers' own sign, and leave the Fermi level within 0.5 eV of the gap. At 900 K it is still rising at one of those limits. At 300 K its coefficient is under 100 μV/K in size, so the carriers' own conduction of heat would leave a poor thermoelectric."]}, "run_times": {"this_property": ["r²SCAN+SOC single point with band energies, 7 runs (32 atoms, 24 k-points): from 24 s (bands at 7 k-points) to 83 s (bands at 57 k-points) on 16 vCPUs (AMD EPYC), summing to 6.4 min.", "Gaussian-process model of a hybrid's correction to the bands, 4 runs: 2 to 4 s each on 4 vCPUs (Intel Xeon), summing to 11 s.", "HSE06+SOC single point with band energies, 7 runs (32 atoms, 12 k-points, bands at 6 k-points, light settings): 1.8 to 2.4 min each on 32 vCPUs (AMD EPYC), summing to 14 min.", "r²SCAN+SOC single point with band energies, 10 runs (32 atoms, 24 k-points): from 1.8 min (bands at 52 k-points) to 8.0 min (bands at 53 k-points) on 16 vCPUs (Intel Xeon), summing to 37 min.", "BoltzTraP2, band interpolation and Boltzmann transport, 3 runs (32 atoms, 32 bands): from 35 s (702 irreducible k-points) to 50 s (388 irreducible k-points) on 4 vCPUs (AMD EPYC), summing to 2.0 min.", "BoltzTraP2, band interpolation and search for valleys (32 atoms, 32 bands, 180 irreducible k-points): 3 s on 4 vCPUs (AMD EPYC).", "Together these used 19 vCPU-hours."]}}